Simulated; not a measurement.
{"formula": "Al2O3", "space_group": "Pna2_1", "property": "point defect", "of": {"defect": "Si on Al's site", "site": ["Al", "4a", 0.177, 0.3476, 0.2007]}, "method": {"name": "r²SCAN supercell at one k-point, searched from several starting structures in PBEsol, corrected for its size, and set against HSE06's band edges", "program": "VASP 6.6.1, with our DFT code for the band edges and the permittivity, and pydefect 0.10.1 for the correction", "known_error": "Twenty donors' levels were 0.15 eV from measured ones on average, but the seven deeper than 0.1 eV were 0.4 off and the worst 1.4; formation energies were 0.5 eV off for Schottky and Frenkel pairs, nearly all in halides, and a like calculation of neutral oxygen vacancies was 0.8 eV off."}, "notes": ["The remaining notes are on the crystal's structure and ground state.", "A real form can lie above another if it is made at high pressure or temperature. DFT can also misrank two forms, as r²SCAN puts rutile above anatase, and hcp Co above bcc.", "The gap in r²SCAN is typically 20 to 30% too narrow, by our tests."], "caution": "Some of these results are doubtful; see the notes after them.", "values": {"host_band_gap_eV": 7.0, "stable_charges": null, "transition_levels": [{"charges": "+1/0", "above_valence_band_eV": null, "below_conduction_band_eV": null}], "formation_energy_with_fermi_level_at_valence_band_top_eV": {"+1": -3.3, "0": null}, "formation_energy_with_fermi_level_in_mid_gap_eV": 0.2, "growth_for_these_energies": {"favours_the_defect": "most", "chemical_potentials_from_elements_at_0_K_eV": {"Si": 0.0, "Al": -1.28}, "in_equilibrium_with": ["elemental Si", "solid Al₂SiO₅ from the Materials Project"]}}, "structure": {"cell": {"a": 4.837, "b": 8.312, "c": 8.937}, "sites": [["Al", "4a", 0.1732, 0.0305, 0], ["Al", "4a", 0.1837, 0.66, 0.0098], ["Al", "4a", 0.1861, 0.346, 0.7881], ["Al", "4a", 0.177, 0.3476, 0.2007], ["O", "4a", 0.0204, 0.8243, 0.1288], ["O", "4a", 0.0216, 0.4881, 0.6353], ["O", "4a", 0.0186, 0.1685, 0.1411], ["O", "4a", 0.1567, 0.6686, 0.3742], ["O", "4a", 0.157, 0.999, 0.4054], ["O", "4a", 0.1567, 0.3388, 0.3997]], "relaxed_in": "r²SCAN", "starting_structure": "a measured one from the Crystallography Open Database"}, "ground_state": {"method": "r²SCAN", "program": "our DFT code", "energy_above_hull_meV_per_atom": 25, "magnetic_order": "none"}, "notes_on_the_results": {"notes": ["Charges from +1 to −1 were calculated, in a supercell of 80 atoms whose images lie 9.6 Å apart. There, at one mean-value k-point, away from Γ, VASP relaxed twelve defect structures with PBEsol, and then, with r²SCAN, the best at each charge that the defect held. A relaxation stops, often at its first step in the second functional, once it is predicted to gain under 4 meV more in the first or 8 meV in the second, and that gain is counted. One that runs out of steps may have up to 50 meV left. The size correction (after Kumagai and Oba) uses a static permittivity of 11.0 to 11.5 by axis. Of three sites it is on the one that is lowest at a charge of +1, by 0.19 and 0.30 eV in PBEsol. Its other charges were started only there, and on another site its levels may differ. Of the four sites that Al has, only three were calculated.", "Aligned by the mean electrostatic potential, HSE06's valence-band top lies 0.92 eV below r²SCAN's, and its conduction-band bottom 0.08 eV above r²SCAN's, whose gap is 6.00 eV with the supercell's settings. Unless it is said below, a deep level stays put while those edges move, so its depth changes by that edge's shift.", "The level (+1/0) isn't settled: at a charge of 0, the search for a trapped electron found only one that has at most a quarter of its orbital on any one atom, and whose depth this method can't give. Such a carrier can still be a small polaron that one atom shares with its neighbours. By r²SCAN or r²SCAN+rVV10, with the self-interaction taken out, most that we examined had over two thirds of their orbital on seven atoms. Whatever that state's energy, the charges +1 and −1 cross 6.31 eV above the valence-band top and 0.69 eV below the conduction-band bottom, so the donor level is at least that deep.", "At a charge of +1, it has 4 O at 1.65 Å, where Al had 4 O at 1.74 to 1.78 Å. At a charge of −1, it has 3 O at 1.69 to 1.80 Å, where Al had 4 O at 1.74 to 1.78 Å (of which 1 O is now 2.73 Å away), and one O atom has moved 1.1 Å away from the defect's site.", "These further numbers aren't settled. A state at a charge of 0 isn't counted, since a carrier might trap itself more deeply. If it is counted, then by r²SCAN's own states, at +1, 0 and −1, the metastable (+1/0) lies 0.32 eV below the conduction-band bottom. At a charge of 0 the search for a trapped electron found one that is bound by 1.23 eV, but only 24% of it lies on its leading atom. The distortion that traps the electron costs 3.17 eV, so that its light would peak at 2.59 eV.", "Whether a charge more negative than 0 is stable isn't known, since that turns on an energy that this method can't give.", "These numbers aren't settled, and are only for information. The charges that came out stable are +1 and −1. With the Fermi level at the valence-band top, the formation energy came out at 3.66 eV or less at a charge of 0 and 9.32 eV at −1. A bound isn't a run's energy, but that of the next charge with a weakly bound carrier added. Counted from the valence-band top, the runs put the level (+1/−1) at 6.31 eV.", "O₂ is taken as no richer than at 1000 K and 1 bar, and all else is at 0 K. With the Fermi level less than 3.30 eV above the valence-band top its energy is below zero, so it would form until it had pushed the Fermi level back.", "Only the nearest neighbours are listed, so longer bonds may be left out. HSE06 often makes so wide a gap too narrow, by a few tenths of an eV or, in the widest, by over 2 eV, so levels may lie further from one edge or both than is given, and one just inside the true gap may be missed. The edges' error also passes into the formation energies of charged states, and of those with a shallow or localised carrier.", "The remaining notes are on the crystal's structure and ground state.", "The crystal lies 25 meV per atom above another structure of this formula, a measured one (COD 2300448) in space group R-3c."]}, "run_times": {"this_property": ["Our DFT code, r²SCAN single point (40 atoms, 24 k-points): 17 s on 4 vCPUs (AMD EPYC).", "Our DFT code, HSE06 single point (40 atoms, 16 k-points): 67 s on 16 vCPUs (AMD EPYC).", "Our DFT code, r²SCAN single point with band energies (40 atoms, 54 k-points, bands at 4 k-points): 10 s on 16 vCPUs (AMD EPYC).", "Our DFT code, r²SCAN DFPT Γ-point phonons, permittivity and Born charges with their ground state (40 atoms, 24 k-points, further k-points of its own for the field's response): 94 s on 16 vCPUs (AMD EPYC).", "pydefect, finite-size charge corrections, 19 runs: 1 to 3 s each on 4 vCPUs, summing to 39 s.", "Its runs, timed or not, include those on the perfect crystal, and any on an element, but not those behind its hull of competing phases."]}}